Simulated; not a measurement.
{"formula": "MgRhIrGa", "space_group": "F-43m", "property": "plasma frequency and Fermi velocity", "method": {"name": "r²SCAN", "program": "The DFT code and BoltzTraP2 26.3.1", "known_error": "In our tests on 28 metals, its plasma frequencies missed the measured ones by 13% in the median and were mostly too high, most of all in the magnets Fe and FeSn, at 1.7 and 2.6 times the measured."}, "notes": ["BoltzTraP2 interpolated the bands from 120 irreducible k-points. The sums over the Fermi surface are at 300 K, without spin–orbit coupling. The plasma frequency is Drude's, unscreened. All electrons are taken to have one mean free path λ, which isn't calculated. Correlations that make electrons heavier are left out."], "structure": {"cell": {"a": 6.068}, "sites": [["Mg", "4a", 0, 0, 0], ["Rh", "4c", 0.25, 0.25, 0.25], ["Ir", "4d", 0.75, 0.75, 0.75], ["Ga", "4b", 0.5, 0.5, 0.5]], "relaxed_in": "r²SCAN", "starting_structure": "a calculated one from the Open Quantum Materials Database"}, "values": {"plasma_frequency_eV": 6.61, "rms_fermi_velocity_1e5_m_per_s": 9.74, "resistivity_times_mean_free_path_1e-16_ohm_m2": 11.0}, "ground_state": {"method": "r²SCAN", "program": "dft", "energy_above_hull_meV_per_atom": 2, "magnetic_order": "none"}, "notes_on_the_results": {"notes": ["On their own k-mesh, these sums have 0.25 states per eV and atom at the Fermi level."]}, "run_times": {"this_property": ["r²SCAN single point with band energies, 3 runs (4 atoms, 9×9×9 k-mesh): from 7 s (bands at 56 k-points) to 14 s (bands at 320 k-points) on 4 vCPUs (AMD EPYC), summing to 29 s.", "BoltzTraP2, band interpolation and Boltzmann transport, 2 runs (4 atoms, 3 bands): 7 s (56 irreducible k-points) and 7 s (120 irreducible k-points) on 4 vCPUs (AMD EPYC).", "Together these used 2.9 vCPU-minutes."]}}